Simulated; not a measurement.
{"material": "amorphous SiO₂", "defect": "interstitial Na", "method": "These results are calculated by density functional theory, in the hybrid HSE06 unless a key names another functional. The film is modelled by 6 periodic cells, with no surface, which were chosen from 12 for a low energy, a wide gap and few dangling bonds. First the learned potential PET-MAD-S 1.6 quenched them from the melt at about 80 K/ps, with springs to keep hot anions from pairing. r²SCAN then aged each by keeping whichever of over 100 local disturbances lowered it, and r²SCAN+rVV10 relaxed it to zero stress. Plain r²SCAN then relaxed its atoms once more. Each site is a random hollow of a cell. The film only relaxes about the defect, and isn't melted or annealed with it, so an impurity that was there during growth may be bonded otherwise. The search can move the defect by a bond or more, and to another place at each charge. Our plane-wave PAW DFT code relaxed each charge at fixed volume and spin, first in r²SCAN (500 eV) from distorted starts and from the neighbouring charges' structures, and then in HSE06 (450 eV) from the best of those, at the k-point (¼, ¼, ¼), with Γ too for the band edges. Spin–orbit coupling and zero-point motion are left out. Charged cells have Kumagai and Oba's correction, and vertical levels that of Gake et al., both in our own code, with the film's dielectric constants from perturbation theory in r²SCAN, at Γ in one to three of its cells.", "known_error": "In our tests, mostly on vacancies, H and main-group guests in oxides and nitrides, a site's thermodynamic level in HSE06 moved by 0.05 eV in VASP at the same structures (root mean square), by 0.2 in a cell four times as large, and by 0.2 with 60% more starts, which moved a mean of six sites by 0.1. Most hardly moved, and a few by 1 eV or more. Those starts moved HSE06's vertical levels by 0.4 eV, and formation energies in both HSE06 and r²SCAN by 0.2, apart from two sites in Si₃N₄. Where we compared them, HSE06's gaps of such cells lay from about 1.5 eV under measured ones (SiO₂ and AlN) to about 1 over (Nb₂O₅), so whether a level near an edge is in a real film's gap isn't settled.", "check_against_measurements": "In HSE06, eleven vertical levels in amorphous oxides were 0.9 eV from measured absorption, photoemission and detrapping energies (root mean square), which misses our bar of 0.6, though an absorption also has the attraction that these leave out. The error in a change was 1.2 eV, against 2.1 for predicting none. HSE06's thermodynamic levels in two silicate glasses failed against redox potentials in melts: under 80% of pairs were in order, and changes were worse than predicting none. A melt compensates each charge and these cells don't, and the errors follow the defect's charge, by about 1 eV for each unit.", "warnings": ["Some of these results are doubtful; see the notes after them."], "definitions": "A level is the Fermi level at which two relaxed charges are equal in energy, whatever barrier lies between them. A vertical level keeps the atoms of its first charge, and has no attraction between electron and hole. Each method's edges are its own highest filled and lowest empty levels of the same cell with nothing added. They can be tail states, and they and the film's own traps can lie on the miscoordinated atoms that a fast quench leaves. U is the level at which a charge gains an electron less that at which it loses one. It is given only at sites where every carrier is on or beside the defect, and the spin on the Na changes in both steps with no bond between anions made or broken, so its mean needn't be the difference of the mean levels. A carrier counts as spread if under about half of it lies in a sphere of 15 atoms' volume. So small a cell can't hold a shallow, hydrogen-like state. A state with no unpaired electron is spin-restricted. Each method has its own state of each charge, which is the lowest that it found, except that one with a spread carrier has to be 0.7 eV lower to count, and one with a carrier trapped elsewhere 0.5 eV. Charges that weren't tried can be lower, as the film itself can trap further carriers. A bond is any contact within 0.45 Å of the covalent radii's sum that no third atom bridges at over 80°. Formation energies have the Fermi level at the method's own valence edge, and exchange atoms with bcc Na. They leave out what the glass itself gained, where undoing the defect shows a gain. If the Na held all the change, its formal valence would be the charge. An atom's spin or share is that in its Voronoi cell.", "charges_tried": ["+1", "0"], "site": "6 of 6", "place_angstrom": [6.27, 9.75, 10.63], "the_host_cells_atoms_by_number_of_bonds_in_r2scan": {"O": {"2": 72}, "Si": {"4": 36}}, "structure_before_relaxing_made_from_the_r2scan_host": {"lattice_angstrom": [[11.895, -0.315, -0.535], [-0.315, 11.763, -0.245], [-0.535, -0.245, 11.568]], "positions_angstrom": {"O1": [7.01, 2.31, 7.44], "O2": [3.79, 7.68, 5.48], "O3": [6.27, 6.72, 5.61], "O4": [5.13, 6.77, 0.76], "O5": [3.93, 9.84, 2.13], "O6": [6.2, 2.15, 0.77], "O7": [4.77, 0.91, 2.58], "O8": [8.99, 0.63, 6.83], "O9": [10.83, 5.07, 5.82], "O10": [11.4, 1.51, 8.77], "O11": [4.18, 3.23, 3.4], "O12": [0.66, 2.2, 5.0], "O13": [10.05, 10.08, 6.47], "O14": [0.04, 6.63, 8.41], "O15": [2.13, 10.5, 0.28], "O16": [8.41, 5.44, 6.81], "O17": [2.08, 1.24, 6.97], "O18": [3.14, 10.77, 6.29], "O19": [2.69, 3.73, 0.5], "O20": [10.22, 3.77, 8.01], "O21": [8.09, 3.7, -0.16], "O22": [11.34, 9.87, 0.41], "O23": [8.19, 1.07, -0.55], "O24": [7.39, 6.51, 1.95], "O25": [7.14, 1.1, 5.07], "O26": [2.71, 5.65, 10.67], "O27": [1.07, 5.8, 0.58], "O28": [11.13, 7.71, 5.82], "O29": [10.66, 0.18, 4.89], "O30": [2.34, 1.82, 2.39], "O31": [4.39, 5.68, 4.0], "O32": [10.57, 6.44, 10.13], "O33": [2.72, 7.92, 7.86], "O34": [10.15, 0.17, 10.63], "O35": [3.76, 1.35, 0.21], "O36": [8.92, 3.07, 5.81], "O37": [5.31, 3.92, 5.64], "O38": [3.78, 5.61, 7.1], "O39": [8.96, 4.37, 2.26], "O40": [5.44, 11.28, 0.52], "O41": [9.53, -0.34, 1.28], "O42": [0.64, 4.11, 9.96], "O43": [2.88, 8.02, 0.55], "O44": [6.59, 4.36, 3.34], "O45": [10.07, 8.13, 8.19], "O46": [5.7, 10.63, 5.77], "O47": [10.46, 4.79, 0.2], "O48": [4.04, 7.93, 10.1], "O49": [5.84, 2.22, 9.77], "O50": [2.49, 10.02, 9.41], "O51": [0.55, 3.34, 7.46], "O52": [8.44, 6.0, 4.28], "O53": [2.68, 3.6, 5.96], "O54": [6.37, 9.0, 1.28], "O55": [4.45, 3.1, 7.88], "O56": [3.46, 1.0, 4.77], "O57": [0.42, 8.62, 10.13], "O58": [10.0, 2.28, 0.91], "O59": [5.52, 7.82, 3.32], "O60": [1.1, 1.72, 0.12], "O61": [11.25, 7.17, 1.14], "O62": [8.12, 10.59, 4.76], "O63": [6.15, 10.86, 3.13], "O64": [8.51, 7.96, 6.07], "O65": [1.36, 9.08, 2.39], "O66": [5.13, 0.51, 7.88], "O67": [4.7, 9.65, 8.07], "O68": [0.16, 11.23, 9.79], "O69": [-0.16, 0.5, 3.05], "O70": [0.94, 11.39, 4.85], "O71": [10.65, 9.41, 2.6], "O72": [1.41, 6.48, 6.14], "Si73": [6.69, 2.12, 11.11], "Si74": [2.58, 0.16, 5.86], "Si75": [11.22, 7.31, 8.96], "Si76": [-0.22, 8.99, 2.05], "Si77": [2.59, 9.38, 1.37], "Si78": [11.45, 6.03, 0.0], "Si79": [4.05, 4.07, 6.67], "Si80": [5.48, 10.26, 1.8], "Si81": [9.93, 8.48, 6.62], "Si82": [5.12, 0.99, 1.01], "Si83": [1.14, 10.05, 10.3], "Si84": [6.65, 11.24, 4.6], "Si85": [9.39, 3.79, 0.82], "Si86": [8.01, 1.81, 6.27], "Si87": [10.57, 10.74, 1.59], "Si88": [7.88, 6.53, 5.71], "Si89": [9.61, 0.86, 0.18], "Si90": [4.62, 10.83, 6.95], "Si91": [1.51, 4.69, 11.2], "Si92": [9.32, 11.23, 5.64], "Si93": [5.01, 7.03, 4.63], "Si94": [6.11, 7.49, 1.82], "Si95": [2.91, 6.91, 6.63], "Si96": [7.85, 5.31, 2.94], "Si97": [2.47, 2.16, 0.8], "Si98": [-0.25, 3.35, 8.85], "Si99": [0.13, 0.71, 4.62], "Si100": [1.46, 2.62, 6.36], "Si101": [9.59, 4.33, 6.61], "Si102": [5.17, 4.27, 4.07], "Si103": [5.61, 2.02, 8.21], "Si104": [-0.3, 0.79, 10.53], "Si105": [3.52, 8.88, 8.88], "Si106": [3.64, 1.73, 3.36], "Si107": [3.45, 6.96, 11.27], "Si108": [-0.07, 6.61, 6.78], "Na109": [6.27, 9.75, 10.63]}}, "gap_in_hse06_ev": 7.48, "gap_in_r2scan_ev": 6.37, "levels": [{"charges": "+1/0", "above_valence_edge_in_hse06_ev": 6.78, "below_conduction_edge_in_hse06_ev": 0.7, "above_valence_edge_in_r2scan_ev": 5.84}], "vertical_levels": [{"from_charge": "0", "to_charge": "+1", "above_valence_edge_in_hse06_ev": 5.96, "below_conduction_edge_in_hse06_ev": 1.53}], "states_in_hse06": [{"charge": "+1", "unpaired_electrons": 0, "lowest_of_the_charges_tried_at_fermi_levels": "below 6.78 eV", "formation_energy_in_r2scan_ev": -4.95, "correction_included_in_hse06_ev": 0.55, "bonds_of_the_added_Na": "O at 2.32, O at 2.45, O at 2.56 Å", "unpaired_electrons_tried_in_either_method": [0], "starts": {"HSE06": 3, "r²SCAN": 9}, "largest_force_ev_per_angstrom": 0.005, "relaxed_positions_of_atoms_that_moved_over_0.15_angstrom": {"Na109": [6.64, 10.04, 10.9]}}, {"charge": "0", "unpaired_electrons": 1, "carriers": "on or beside the defect", "lowest_of_the_charges_tried_at_fermi_levels": "above 6.78 eV", "formation_energy_in_r2scan_ev": 0.89, "bonds_of_the_added_Na": "O at 2.64 Å", "atoms_with_most_spin": [{"atom": "Na109", "spin": 0.48}], "unpaired_electrons_tried_in_either_method": [1], "starts": {"HSE06": 1, "r²SCAN": 13}, "largest_force_ev_per_angstrom": 0.004, "relaxed_positions_of_atoms_that_moved_over_0.15_angstrom": {"Na109": [6.91, 8.95, 10.45]}}], "notes_on_the_results": {"warnings": ["HSE06 often shares a hole between two O in silica, as at five of our six sites of Al there, where spin resonance finds it on one."]}}